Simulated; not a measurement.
{"series": "Rh(CH2CHCH)*, on the clean faces of conductors", "what_changes": "the face", "about": "These values are gathered from the members' own records, and the series may have further members that aren't given here. A pair of members is compared in the methods that have both. The methods disagree on it if two put it in opposite orders, each by more than any stated margin, and it's otherwise too close to tell if one is within that margin. Signs are counted likewise. A percentage is null where the mean size is within the margin. Agreement between methods doesn't show that they're right.", "quantities": [{"quantity": "the energy of Rh(solid) + 3 CH4(g) → Rh(CH2CHCH)* + 4 H2(g), in eV", "methods_and_checks": ["Plane-wave PAW DFT. rev-vdW-DF2 made the structures and vibrations, from starts that learned potentials proposed, and r²SCAN+rVV10, optB88-vdW and RPBE are single points on those structures. optB88-vdW is close kin to rev-vdW-DF2, so their agreement shows little, and RPBE has no dispersion, so it binds large fragments too weakly. A star marks what is adsorbed. Each fragment is alone in its cell on a clean face, where a film that grows is crowded and rough. Energies are electronic, with no zero-point energy unless they say so. Against 9 binding energies of H, O and small molecules on Ru, Rh and Ir, derived from measurements, the mean absolute error was 0.33 eV (29% of the mean size) in rev-vdW-DF2, 0.49 (43%) in r²SCAN+rVV10, 0.33 (29%) in optB88-vdW and 0.29 (25%) in RPBE. In rev-vdW-DF2, all of them were too strong. RPBE's error is mostly that of NH₃ and two alkanes, which it binds too weakly or not at all. In rev-vdW-DF2, 7 differences between them of over 0.2 eV (0.61 on average) were 25% off, and 100% had the right sign. So rev-vdW-DF2 missed our pass mark (0.2 eV and 25%, with differences under 50% off and 85% right in sign). Trends between faces are barely tested. No measured case had a halogen, a precursor or a large ligand, or was on Mo or a compound. In all 26 whole reactions that were checked against tabulated enthalpies (of metal halides, carbonyls and RuO₄), all four methods put the way from the gaseous precursor to the film too far uphill, by a mean 1.6 to 1.9 eV a molecule (47% to 57% of the mean size). Their spread doesn't show this error, and how it's shared among the steps is unknown."], "members": [{"member": "MnP-type RhSi(011)", "rev-vdW-DF2": 2.99, "r²SCAN+rVV10": 3.27, "optB88-vdW": 2.97, "RPBE": 3.88}, {"member": "Rh(100)", "rev-vdW-DF2": 2.83, "r²SCAN+rVV10": 2.99, "optB88-vdW": 2.81, "RPBE": 3.79}, {"member": "Rh(111)", "rev-vdW-DF2": 3.39, "r²SCAN+rVV10": 3.57, "optB88-vdW": 3.36, "RPBE": 4.43}, {"member": "Rh(211)", "rev-vdW-DF2": 2.31, "r²SCAN+rVV10": 2.45, "optB88-vdW": 2.32, "RPBE": 3.37}, {"member": "RhAl(110)", "rev-vdW-DF2": 3.55, "r²SCAN+rVV10": 3.86, "optB88-vdW": 3.56, "RPBE": 4.44}], "agreement": {"margin": 0.05, "all methods but RPBE": {"on_each_member's_sign": {"agree": 5, "disagree": 0}, "on_each_pair's_order": {"agree": 10, "disagree": 0}}, "all methods": {"on_each_member's_sign": {"agree": 5, "disagree": 0}, "on_each_pair's_order": {"agree": 9, "disagree": 0, "too_close_to_tell": 1}}, "r²SCAN+rVV10 against rev-vdW-DF2": {"on_each_member's_sign": {"agree": 5, "disagree": 0}, "on_each_pair's_order": {"agree": 10, "disagree": 0}, "mean_difference": 0.214, "mean_absolute_difference_as_percent_of_the_mean_size": 7.1, "mean_absolute_difference_in_changes_between_members_as_percent_of_their_mean_size": 15.1}, "optB88-vdW against rev-vdW-DF2": {"on_each_member's_sign": {"agree": 5, "disagree": 0}, "on_each_pair's_order": {"agree": 10, "disagree": 0}, "mean_difference": -0.01, "mean_absolute_difference_as_percent_of_the_mean_size": 0.6, "mean_absolute_difference_in_changes_between_members_as_percent_of_their_mean_size": 3.6}, "RPBE against rev-vdW-DF2": {"on_each_member's_sign": {"agree": 5, "disagree": 0}, "on_each_pair's_order": {"agree": 9, "disagree": 0, "too_close_to_tell": 1}, "mean_difference": 0.968, "mean_absolute_difference_as_percent_of_the_mean_size": 32.1, "mean_absolute_difference_in_changes_between_members_as_percent_of_their_mean_size": 16.1}}}]}